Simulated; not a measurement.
{"film": "Ru", "face": "Ru(0001)", "precursor": "Ru(Me-amd)2(CO)2", "co_reactants": ["Al(CH3)3"], "abbreviations": {"HMe-amd": "N,N'-dimethylacetamidine, C4H10N2", "Me-amd": "N,N'-dimethylacetamidinate, C4H9N2"}, "about": "A calculated cycle of thermal atomic layer deposition (ALD), in growth on one face of the film itself, so it says nothing of nucleation on another material. Its values are calculated, and use a measurement only where they say so. The precursor and the process may never have been tried, and volatility wasn't calculated. * marks an adsorbed species, (g) a gas and (s) a solid. Formulas show which atoms are joined, and no multiple bonds.", "caveat": "In rev-vdW-DF2's tests of this slab with Cl, CO and an adatom, a finer k-mesh than the energies' moved an energy of adsorption by up to 0.01 eV (0.5%), a wider cell (where the site was the same) by 0.01 eV (0.6%), and more held layers by 0.07 eV (3.3%), where the percentages are of those energies' mean size.", "series": ["Thermal ALD on Ru(0001) with Al(CH3)3, in which the metal's precursor changes", "Thermal ALD on Ru(0001) from Ru(Me-amd)2(CO)2, in which the co-reactant changes", "Thermal ALD from Ru(Me-amd)2(CO)2 and Al(CH3)3, in which the film or its face changes"], "conditions": "Ru(Me-amd)2(CO)2 at 10 Pa for 2 s, then Al(CH3)3 at 100 Pa for 10 s, each followed by 5 s in vacuum. Single Al(CH3)3 units are in equilibrium with larger molecules, which are taken to land as such units with no barrier.", "method": {"slab": "The slab was cut from the crystal at rev-vdW-DF2's lattice (a = 2.711, c = 4.276 Å), and is 6.4 Å thick, with its lowest 50% of atoms held.", "dft": "Plane-wave PAW DFT in our DFT code. Each adsorbed fragment and each step was calculated alone on a slab about 11 to 14 Å wide. Learned potentials proposed poses and paths, and rev-vdW-DF2 gave the structures and the adsorbates' harmonic vibrations. r²SCAN+rVV10, optB88-vdW and RPBE are single points on those. optB88-vdW is close kin to rev-vdW-DF2, so their agreement shows little. RPBE has no dispersion, and can leave a molecule unbound on those structures, which acts as a false barrier to its landing, so its kinetics means little for bulky precursors.", "network": "The steps were listed by rule: the loss of each ligand, the scissions of small fragments, chosen transfers of H and of ligands, and the ways to volatile products. A step outside that list may be faster. A metal complex or silane that any of our cycles doses is taken only in the pose in which it lands, even where a step makes it on the face. Some have a form that is lower by 0.2 to about 2 eV, so such a step can be far too slow. A larger ligand breaks down only by the one or two routes that a rough search with the learned potential PET-MAD found easiest, and takes H in one order. That choice matters: for one Ru precursor, adding other cycles' carbon fragments cut the growth 7 to 600 times, and the precursor's own deposition thousands of times. The co-reactant by itself runs on all this cycle's steps, which depend on the precursor's ligands, so its own deposit, and whether growth counts as self-limited, can differ greatly between cycles on one face.", "rates": "Harmonic transition-state theory, on the adsorbates' own modes less a saddle's lowest, with those under 50 cm⁻¹ raised to that, and ideal gases with their full entropy. There's no tunnelling, and equivalent paths count once. Diffusion and a molecule's landing in its adsorbed state are assumed to have no barrier. An atom joins or leaves a solid, with no barrier, as a bare adatom. On a flat face a lone one usually lies well above the solid, so the last ligand may leave more easily at a real step or island. A metal atom can also do so with one of the face's O, as at a kink, and in a further run with one halogen. Either can give etching, which may or may not be real. Where DFT's layers of a compound film's own elements, or of Al or Zn, gather into islands, atoms also pass straight between those and the solids, which can speed etching as well as growth, though a step's values are a lone adatom's. Other atoms first have to leave theirs.", "simulation": "Our own mean-field rate equations, with 15 sites a nm² and nothing fitted to measurements, ran from the clean face for up to 100 cycles. Residues can go on building up for thousands, so even a growth that isn't marked as still changing may later fall, or stop. By-products never return, one with a metal, Si or B but no C or H leaves no faster than its vapour pressure in that functional allows (where it isn't also a reactant, and the calculated solids and 100 Pa of O2 can make it up; RPBE's is often many powers of ten above the others', and can give false etching), and the face keeps its structure. In a cycle, residues stay on top and block the face, and a solid that their chemical potentials favour is only noted. The precursor was also run by itself, on the steps that all its cycles on this face share, and once more with its metal's carbides, nitrides, oxides and phosphides free to grow and one atomic layer of the film within reach. Any carbon of its own can also become graphite, with no barrier, in a third such run, and in no other. In those three its own O, and its N except on a nitride, are crowded as its other fragments are. No other solid has a surface of its own, so the model can miss the growth of an oxide that ends a real window. The cycles ended sooner only where they repeated exactly, or were very slow to integrate. Any others are marked as still changing if their deposit varied by over 5% plus 0.005 atoms a nm² in the last 30, unless they swing. A swing's mean can depend on the time steps. Bare foreign adatoms that are under 1e-20 a site name no solid, unless the face also holds islands of them, or bare carbon chains.", "crowding": "A fragment's binding weakens as in DFT's layers of it, or of one with the same two or more atoms other than H, and steeply beyond the densest, which a small cell can make too sharp for a large ligand. Any other, and NH3, is raised by the layer's spreading pressure times its van der Waals footprint, and if it's volatile by at most its binding. Any attraction in DFT's layers is left out, unless single atoms gather into islands. A gas with a calculated vapour pressure counts as volatile above 1e-4 Pa, a sharp switch that can itself start or stop the growth. Only this cycle's own layers lend their curves, so another cycle on this face may crowd the same fragment differently. A molecule that may lie on top of the layer takes almost no room, so one that evaporates slowly can pile up past a layer. A metal complex's saddle is raised as its reactants are, and any other by the mean of its two sides. There are no hydrogen bonds between unlike species, so NH3 and H2O are hindered too much. In 5678 of our rev-vdW-DF2 calculations of a fragment or a saddle in a layer of another, made after this rule was chosen, the mean rise was 0.52 eV, and 0.80 eV by this rule, whose mean error was 0.50 eV (77% of the rises' mean size). 40% of those layers were of O, CO, Cl or F, and 75% on pure metals. A full layer can jam, since a step's products need their whole size in it, which can give a false lack of growth. Growth can be very sensitive to those sizes: making one residue 7% smaller cut one cycle's a hundredfold, and giving fragments that differ only in H their own sizes, in place of one, moved some onsets by over 200 K, in several functionals alike. The model also assumes that H crowds only H, that bare metal atoms crowd only each other, that a co-reactant's own O, N, halogen, Si, B, Al or Zn species crowd only each other (but for O beside a halide or oxide precursor), and that all the rest crowd each other. In DFT's layers those groups do crowd each other. The assumption stands in for a real layer's defects and for reactions on top of it, so the groups' amounts can add up to more than a real face holds. One further run has a single group. Where a layer was calculated in two cells, and its lone fragment binds more strongly in the wider one than in the narrower, that gain counts as part of the crowding here, also for the fragments that take its curve, and so isn't in the printed steps."}, "checks_against_measurements": ["This model missed our pass mark against published processes (70% of each outcome right, and temperatures within 50 K, better than guessing their median and 75% in order). So did an earlier version, whose cases guided its changes. It ran at its own doses, on flat faces, and is fitted to no case, but wasn't built blind to any. Growth counted, self-limited or not, at any temperature that the paper tried, unless one foreign solid stayed favoured. The figures are rev-vdW-DF2's. Its new cases are too few for a pass. Of 6 processes that grew the metal, it grew it in 3, but all of those are just old cases with one more dose. In 6 that grew an oxide or a nitride, it grew no metal, but nothing else either. For 7 precursors, its temperatures of decomposition were a mean 219 K from the published ones (42% of the absolute temperature; +162 K with its sign), or 120 K (23%; +40 K) if their carbon can become graphite, against 85 K for guessing their median. Many of the published ones are only upper bounds, and one is disputed. On the old cases, which are no test of the changes, it grew the metal in 19 of the 24 that did (RPBE in 4, and rev-vdW-DF2 in 2 if every adsorbate crowds every other), and wrongly in 3 of the 11 that didn't. It was off by 78 K (16%; +58 K) in 18 lowest reported temperatures of growth, against 47 K for guessing, and by 267 K (50%; +255 K) in 8 of decomposition, or 126 K (24%; +37 K) with graphite, against 86 K. Temperatures outside 50 to 650 °C count as those ends, and without graphite 9 of the 15 precursors didn't decompose below 650 °C. Most of the processes that grew the metal burn the ligands of Ru, Rh or Ir, and none confirms the model's growth from a chloride, or of a silicide or an aluminide.", "Against the tabulated enthalpies of 26 whole reactions of 12 precursors (halides, carbonyls and RuO₄), for each molecule of precursor, the mean absolute error was 1.57 eV (47% of the mean size) in rev-vdW-DF2, 1.59 (47%) in r²SCAN+rVV10, 1.94 (57%) in optB88-vdW and 1.76 (52%) in RPBE. Every one was too far uphill in every method, so the methods' spread doesn't show this error. VASP repeated three of them in all but RPBE, and was a further 0.05 to 0.36 eV uphill (2% to 13% of the error). In rev-vdW-DF2, 93 differences between them of over 0.3 eV (5.1 on average) were 15% off, and 95% had the right sign. So rev-vdW-DF2 missed our pass mark (0.5 eV and 15%). For 3 that burn two precursors' ligands, the mean absolute error was 5.53 eV (8.9% of the mean size) in rev-vdW-DF2, 4.46 (7.1%) in r²SCAN+rVV10, 5.67 (9.1%) in optB88-vdW and 4.88 (7.8%) in RPBE. So rev-vdW-DF2 missed our pass mark (the same).", "Against 15 barriers of small molecules on Ru, Rh, Ir and NiAl, derived from measurements (three are those of functionals that match molecular beams, one of them RPBE), the mean absolute error was 0.41 eV (46% of the mean size) in rev-vdW-DF2, 0.50 (55%) in r²SCAN+rVV10, 0.35 (39%) in optB88-vdW and 0.16 (18%) in RPBE. On average rev-vdW-DF2 put the 7 from the gas 0.56 eV (77%) too low, the 5 splittings on the surface 0.29 eV (31%) too low and the 3 recombinations 0.28 eV (22%) too high. In rev-vdW-DF2, 29 differences between them of over 0.2 eV (0.87 on average) were 58% off, and 86% had the right sign. So rev-vdW-DF2 missed our pass mark (0.2 eV and 25%, with differences under 50% off and 85% right in sign). RPBE met it. Trends between faces are barely tested. No measured case had a halogen, a precursor or a large ligand, or was on Mo or a silicide.", "Against 9 binding energies of H, O and small molecules on Ru, Rh and Ir, derived from measurements, the mean absolute error was 0.33 eV (29% of the mean size) in rev-vdW-DF2, 0.49 (43%) in r²SCAN+rVV10, 0.33 (29%) in optB88-vdW and 0.29 (25%) in RPBE. In rev-vdW-DF2, all of them were too strong. RPBE's error is mostly that of NH₃ and two alkanes, which it binds too weakly or not at all. In rev-vdW-DF2, 7 differences between them of over 0.2 eV (0.61 on average) were 25% off, and 100% had the right sign. So rev-vdW-DF2 missed our pass mark (0.2 eV and 25%, with differences under 50% off and 85% right in sign). Trends between faces are barely tested. No measured case had a halogen, a precursor or a large ligand, or was on Mo or a compound."], "this_network": {"fragments": 90, "steps": {"with a saddle": 135, "with no saddle on their lowest proposed path": 6, "with an estimated top": 1}, "layers": 19}, "how_steps_are_given": "Each functional's list is the reaction energy and the barrier (electronic, in eV), and log10 of the rate constant per second at 200, 300 and 400 °C. All are for the bare face, and count from reactants that lie apart, so crowding changes them. A rate is the constant times each reactant's coverage, and a landing's is for one site at its dose's pressure. The bonds and the prefactor are rev-vdW-DF2's, and the prefactor goes with the electronic barrier at 300 °C. The lists of fastest steps rank only scissions, chosen transfers and desorption, and not additions or most other reverse steps, which may be faster.", "cycle": {"simulation": "rev-vdW-DF2's at 400 °C", "outcome": "the cycles deposit an excess of the co-reactant's metal, with solid C favoured; the co-reactant by itself, from the clean face, goes on depositing its own metal", "route": "A closed route for one unit of film, which doesn't run at any useful rate. It's pieced together from the commonest steps in any of that simulation's cycles, with a preference for taking up a co-reactant and for ordinary by-products.", "net": {"reaction": "Ru(Me-amd)2(CO)2(g) + 2 Al(CH3)3(g) → Ru(s) + 2 Al(Me-amd)(CH3)2(g) + C2H6(g) + 2 CO(g)", "electronic energy, and free energy at 200, 300 and 400 °C with each gas at 1 bar, in eV": {"rev-vdW-DF2": [-1.77, -2.9, -3.13, -3.36], "r²SCAN+rVV10": [-1.83, -2.96, -3.19, -3.42], "optB88-vdW": [-1.76, -2.89, -3.12, -3.35], "RPBE": [-1.92, -3.05, -3.28, -3.51]}, "agreement": "The functionals agree on the sign at 300 °C, where they differ by up to 0.16 eV, or 5% of its mean size.", "by_other_methods": {"about": "Enthalpy at 298 K, partly from measurement. The gases and the solid's free atoms are in each method, in Gaussians, with rev-vdW-DF2's vibrations. The atoms condense by their elements' measured enthalpies of sublimation (CRC Handbook, 2000), and a compound forms from its elements in rev-vdW-DF2. It has no spin–orbit coupling, whose lowering of a heavy atom would put deposition further downhill. No rate or simulation uses it. Against the tabulated enthalpies of 12 reductions of gaseous halides and oxides by H₂, the mean absolute error was 0.46 eV (20% of the mean size) in ωB97M-V, 0.55 (23%) in ωB97M(2) and 0.35 (15%) in CCSD(T). So ωB97M-V missed our pass mark (0.5 eV and 15%). On the 26 reactions by which the slabs' methods were checked, the mean absolute error was 0.72 eV (21% of the mean size) in ωB97M-V, 0.85 (25%) in ωB97M(2) and 0.32 (9.4%) in CCSD(T). On the 3 that burn ligands, the mean absolute error was 1.68 eV (2.7% of the mean size) in ωB97M-V, 1.68 (2.7%) in ωB97M(2) and 0.32 (2.1%) in CCSD(T) (on the 1 that gave a value). No scored case had Rh or Ir.", "enthalpy_at_25_°C_eV": {"CCSD(T)": -2.57, "ωB97M-V": -3.06, "ωB97M(2)": -2.25}}}, "doses": [{"dose": "Ru(Me-amd)2(CO)2", "sum": "Ru(Me-amd)2(CO)2(g) + 4 Al(CH3)* → Ru(s) + 2 Al(Me-amd)(CH3)2(g) + 2 Al* + 2 CO(g)", "steps": [{"step": "Ru(Me-amd)2(CO)2(g) → Ru(Me-amd)2(CO)2*", "rev-vdW-DF2": [-4.72, 0.0, 3.6, 3.6, 3.6], "r²SCAN+rVV10": [-5.53, 0.0, 3.6, 3.6, 3.6], "optB88-vdW": [-4.61, 0.0, 3.6, 3.6, 3.6], "RPBE": [-0.78, 0.0, 0.0, -1.4, -2.3]}, {"step": "Ru(Me-amd)2(CO)2* → Ru(Me-amd)(CO)2* + Me-amd*", "note": "Its top is the highest of several saddles.", "rev-vdW-DF2": [-0.67, 0.33, 10.3, 10.9, 11.4], "r²SCAN+rVV10": [-0.61, 0.4, 9.6, 10.3, 10.9], "optB88-vdW": [-0.58, 0.22, 11.4, 11.9, 12.2], "RPBE": [-0.78, 0.0, 13.0, 13.1, 13.1], "bonds_at_the_saddle": "Ru–N 2.71 Å", "log10_prefactor": 13.8}, {"step": "Ru(Me-amd)(CO)2* → Ru(Me-amd)(CO)* + CO*", "rev-vdW-DF2": [0.04, 0.51, 7.8, 8.8, 9.5], "r²SCAN+rVV10": [0.01, 0.49, 8.0, 9.0, 9.6], "optB88-vdW": [-0.08, 0.45, 8.4, 9.3, 9.9], "RPBE": [-0.53, 0.31, 9.9, 10.5, 10.9], "bonds_at_the_saddle": "Ru–O 2.88 Å", "log10_prefactor": 13.2}, {"step": "Ru(Me-amd)(CO)* → Ru(CO)* + Me-amd*", "rev-vdW-DF2": [0.25, 0.49, 8.0, 8.9, 9.6], "r²SCAN+rVV10": [0.22, 0.5, 7.9, 8.8, 9.4], "optB88-vdW": [0.31, 0.5, 8.0, 8.9, 9.5], "RPBE": [0.23, 0.44, 8.6, 9.4, 9.9], "bonds_at_the_saddle": "Ru–N 3.60 Å", "log10_prefactor": 13.2}, {"step": "Al(CH3)* + Me-amd* → Al(Me-amd)(CH3)*", "times": "2", "rev-vdW-DF2": [-0.1, 0.28, 8.6, 9.2, 9.5], "r²SCAN+rVV10": [-0.09, 0.34, 8.0, 8.6, 9.1], "optB88-vdW": [-0.15, 0.21, 9.3, 9.7, 10.0], "RPBE": [0.18, 0.29, 8.5, 9.0, 9.4], "bonds_at_the_saddle": "Al–N 2.76 Å", "log10_prefactor": 11.6}, {"step": "Ru(CO)* → Ru* + CO*", "rev-vdW-DF2": [-0.19, 0.27, 10.0, 10.5, 10.9], "r²SCAN+rVV10": [-0.21, 0.27, 9.9, 10.5, 10.8], "optB88-vdW": [-0.22, 0.26, 10.1, 10.5, 10.9], "RPBE": [-0.22, 0.31, 9.6, 10.2, 10.6], "bonds_at_the_saddle": "Ru–C 2.84 Å", "log10_prefactor": 12.9}, {"step": "Al(CH3)* → Al* + CH3*", "times": "2", "rev-vdW-DF2": [0.19, 0.79, 3.5, 4.9, 5.9], "r²SCAN+rVV10": [0.16, 0.79, 3.6, 5.0, 5.9], "optB88-vdW": [0.33, 0.87, 2.7, 4.2, 5.3], "RPBE": [0.72, 1.21, -1.0, 1.2, 2.7], "bonds_at_the_saddle": "Al–C 2.50 Å", "log10_prefactor": 11.9}, {"step": "Al(Me-amd)(CH3)* + CH3* → Al(Me-amd)(CH3)2*", "times": "2", "rev-vdW-DF2": [0.53, 0.63, 5.8, 7.0, 7.8], "r²SCAN+rVV10": [0.49, 0.64, 5.6, 6.8, 7.7], "optB88-vdW": [0.54, 0.6, 6.1, 7.2, 8.0], "RPBE": [0.61, 0.69, 5.1, 6.4, 7.3], "bonds_at_the_saddle": "Al–C 3.22 Å", "log10_prefactor": 12.5}, {"step": "Al(Me-amd)(CH3)2* → Al(Me-amd)(CH3)2(g)", "times": "2", "rev-vdW-DF2": [2.69, 2.69, -6.9, -1.9, 1.5], "r²SCAN+rVV10": [3.17, 3.17, -12.1, -6.2, -2.1], "optB88-vdW": [2.48, 2.48, -4.7, -0.1, 3.1], "RPBE": [0.01, 0.01, 13.0, 13.1, 13.1], "log10_prefactor": 21.7}, {"step": "CO* → CO(g)", "times": "2", "rev-vdW-DF2": [2.03, 2.03, -5.3, -1.7, 0.8], "r²SCAN+rVV10": [2.22, 2.22, -7.3, -3.4, -0.6], "optB88-vdW": [1.99, 1.99, -4.8, -1.3, 1.1], "RPBE": [1.65, 1.65, -1.2, 1.7, 3.7], "log10_prefactor": 16.2}, {"step": "Ru* → Ru(s)", "reaction_energy_eV": {"rev-vdW-DF2": -1.34, "r²SCAN+rVV10": -1.37, "optB88-vdW": -1.26, "RPBE": -1.24}}]}, {"dose": "Al(CH3)3", "sum": "2 Al(CH3)3(g) + 2 Al* → 4 Al(CH3)* + C2H6(g)", "steps": [{"step": "Al(CH3)3(g) → Al(CH3)3*", "times": "2", "rev-vdW-DF2": [-1.86, 0.0, 5.0, 4.9, 4.9], "r²SCAN+rVV10": [-2.34, 0.0, 5.0, 4.9, 4.9], "optB88-vdW": [-1.74, 0.0, 5.0, 4.9, 4.9], "RPBE": [-0.36, 0.0, 3.2, 2.6, 2.3]}, {"step": "Al(CH3)3* → Al(CH3)2* + CH3*", "times": "2", "note": "Its lowest proposed path had no saddle. Any further barrier is the height of a pose on that path over the lowest one. In DFT further bonds parted beyond its top.", "rev-vdW-DF2": [-0.64, 0.0, 13.0, 13.1, 13.1], "r²SCAN+rVV10": [-0.53, 0.0, 13.0, 13.1, 13.1], "optB88-vdW": [-0.56, 0.0, 13.0, 13.1, 13.1], "RPBE": [-0.73, 0.0, 13.0, 13.1, 13.1], "log10_prefactor": 13.1}, {"step": "Al(CH3)2* → Al(CH3)* + CH3*", "times": "2", "note": "Its lowest proposed path had no saddle. Any further barrier is the height of a pose on that path over the lowest one.", "rev-vdW-DF2": [-0.6, 0.0, 13.0, 13.1, 13.1], "r²SCAN+rVV10": [-0.62, 0.0, 13.0, 13.1, 13.1], "optB88-vdW": [-0.5, 0.0, 13.0, 13.1, 13.1], "RPBE": [-0.48, 0.0, 13.0, 13.1, 13.1], "log10_prefactor": 13.1}, {"step": "Al* + CH3* → Al(CH3)*", "times": "2", "rev-vdW-DF2": [-0.19, 0.6, 6.5, 7.7, 8.5], "r²SCAN+rVV10": [-0.16, 0.62, 6.3, 7.5, 8.3], "optB88-vdW": [-0.33, 0.54, 7.2, 8.2, 8.9], "RPBE": [-0.72, 0.5, 7.7, 8.6, 9.3], "bonds_at_the_saddle": "Al–C 2.50 Å", "log10_prefactor": 13.0}, {"step": "2 CH3* → C2H6*", "rev-vdW-DF2": [0.49, 2.52, -13.5, -8.8, -5.5], "r²SCAN+rVV10": [0.66, 2.71, -15.6, -10.5, -6.9], "optB88-vdW": [0.24, 2.41, -12.4, -7.8, -4.7], "RPBE": [-0.09, 2.37, -11.9, -7.5, -4.4], "bonds_at_the_saddle": "C–C 1.86 Å", "log10_prefactor": 13.4}, {"step": "C2H6* → C2H6(g)", "rev-vdW-DF2": [0.27, 0.27, 11.6, 12.0, 12.2], "r²SCAN+rVV10": [0.38, 0.38, 10.5, 11.0, 11.4], "optB88-vdW": [0.32, 0.32, 11.1, 11.5, 11.8], "RPBE": [-0.26, 0.0, 13.0, 13.1, 13.1], "log10_prefactor": 14.3}]}]}, "competing_reactions": {"fastest_steps_of_each_reactant_and_ligand": {"Ru(Me-amd)2(CO)2*": [{"step": "Ru(Me-amd)2(CO)2* → Ru(Me-amd)(CO)2* + Me-amd*", "values": "as above"}, {"step": "Ru(Me-amd)2(CO)2* → Ru(Me-amd)2(CO)* + CO*", "rev-vdW-DF2": [-0.34, 0.25, 10.2, 10.6, 10.9], "r²SCAN+rVV10": [-0.25, 0.33, 9.3, 9.9, 10.3], "optB88-vdW": [-0.28, 0.25, 10.2, 10.6, 10.9], "RPBE": [-0.29, 0.36, 9.1, 9.7, 10.1], "bonds_at_the_saddle": "Ru–C 2.19 Å", "log10_prefactor": 12.8}, {"step": "Ru(Me-amd)2(CO)2* → Ru(CH3NC(CH3)NCH2)(Me-amd)(CO)2* + H*", "rev-vdW-DF2": [-0.48, 0.41, 9.9, 10.5, 10.9], "r²SCAN+rVV10": [-0.49, 0.45, 9.4, 10.1, 10.6], "optB88-vdW": [-0.4, 0.49, 9.0, 9.7, 10.3], "RPBE": [-0.42, 0.46, 9.3, 10.0, 10.5], "bonds_at_the_saddle": "C–H 1.45 Å", "log10_prefactor": 14.1}, {"step": "Ru(Me-amd)2(CO)2* → Ru(Me-amd)2(CO)2(g)", "rev-vdW-DF2": [4.72, 4.72, -25.3, -16.6, -10.4], "r²SCAN+rVV10": [5.53, 5.53, -33.9, -23.7, -16.5], "optB88-vdW": [4.61, 4.61, -24.2, -15.6, -9.6], "RPBE": [0.78, 0.78, 13.0, 13.1, 13.1], "log10_prefactor": 24.9}], "Al(CH3)3*": [{"step": "Al(CH3)3* → Al(CH3)2* + CH3*", "values": "as above"}, {"step": "Al(CH3)3* → Al(CH3)3(g)", "rev-vdW-DF2": [1.86, 1.86, -1.2, 2.2, 4.5], "r²SCAN+rVV10": [2.34, 2.34, -6.3, -2.0, 1.0], "optB88-vdW": [1.74, 1.74, 0.1, 3.3, 5.5], "RPBE": [0.36, 0.36, 13.0, 13.1, 13.1], "log10_prefactor": 18.5}], "Me-amd*": [{"step": "Me-amd* → CH3NC(CH3)NCH2* + H*", "rev-vdW-DF2": [-0.42, 0.44, 10.0, 10.6, 11.1], "r²SCAN+rVV10": [-0.42, 0.48, 9.7, 10.3, 10.8], "optB88-vdW": [-0.33, 0.54, 9.0, 9.8, 10.4], "RPBE": [-0.32, 0.51, 9.3, 10.0, 10.5], "bonds_at_the_saddle": "C–H 1.50 Å", "log10_prefactor": 14.5}], "CO*": [{"step": "CO* → CO(g)", "values": "as above"}, {"step": "CO* → C* + O*", "rev-vdW-DF2": [-0.25, 2.03, -8.7, -5.1, -2.5], "r²SCAN+rVV10": [-0.44, 2.07, -9.1, -5.4, -2.8], "optB88-vdW": [-0.18, 2.13, -9.8, -5.9, -3.2], "RPBE": [0.21, 2.42, -12.9, -8.5, -5.4], "bonds_at_the_saddle": "C–O 1.77 Å", "log10_prefactor": 12.8}], "CH3*": [{"step": "CH3* → CH2* + H*", "rev-vdW-DF2": [-0.19, 0.44, 9.4, 10.0, 10.5], "r²SCAN+rVV10": [-0.24, 0.43, 9.4, 10.0, 10.5], "optB88-vdW": [-0.13, 0.49, 8.8, 9.6, 10.1], "RPBE": [-0.12, 0.48, 8.9, 9.6, 10.1], "bonds_at_the_saddle": "C–H 1.59 Å", "log10_prefactor": 13.8}, {"step": "CH3* → CH3(g)", "rev-vdW-DF2": [2.48, 2.48, -9.2, -4.7, -1.6], "r²SCAN+rVV10": [2.46, 2.46, -9.0, -4.5, -1.4], "optB88-vdW": [2.33, 2.33, -7.6, -3.4, -0.5], "RPBE": [1.78, 1.78, -1.7, 1.5, 3.7], "log10_prefactor": 17.1}]}, "the_precursor_alone": {"about": "One dose and purge of the precursor on the clean face at 400 °C, in rev-vdW-DF2's simulation.", "gases_given_off_less_taken_up_per_nm2": {"H2(g)": 21, "HCN(g)": 12, "CO(g)": 6.1, "Ru(Me-amd)2(CO)2(g)": -3.0, "C2H2(g)": 0.016}, "left_on_each_nm2": {"C2*": 5.8, "C*": 0.15, "CHC*": 0.15, "CH*": 0.098}, "one_of_its_routes": "Ru(Me-amd)2(CO)2(g) → Ru(s) + 4 HCN(g) + 2 CO(g) + 7 H2(g) + 2 C2*", "steps": [{"step": "Ru(Me-amd)2(CO)2(g) → Ru(Me-amd)2(CO)2*", "values": "as above"}, {"step": "Ru(Me-amd)2(CO)2* → Ru(Me-amd)(CO)2* + Me-amd*", "values": "as above"}, {"step": "Ru(Me-amd)(CO)2* → Ru(Me-amd)(CO)* + CO*", "values": "as above"}, {"step": "Ru(Me-amd)(CO)* → Ru(CO)* + Me-amd*", "values": "as above"}, {"step": "Me-amd* → CH3NC(CH3)NCH2* + H*", "times": "2", "values": "as above"}, {"step": "CH3NC(CH3)NCH2* → CH3NC(CH3)NCH* + H*", "times": "2", "rev-vdW-DF2": [-0.17, 0.47, 9.4, 10.0, 10.5], "r²SCAN+rVV10": [-0.23, 0.43, 9.7, 10.3, 10.8], "optB88-vdW": [-0.07, 0.56, 8.4, 9.2, 9.8], "RPBE": [-0.11, 0.51, 8.9, 9.7, 10.2], "bonds_at_the_saddle": "C–H 1.53 Å", "log10_prefactor": 14.1}, {"step": "CH3NC(CH3)NCH* → CH3NC(CH3)NC* + H*", "times": "2", "rev-vdW-DF2": [-0.12, 0.59, 8.0, 8.8, 9.5], "r²SCAN+rVV10": [-0.23, 0.51, 8.7, 9.5, 10.0], "optB88-vdW": [-0.08, 0.63, 7.4, 8.4, 9.1], "RPBE": [-0.24, 0.55, 8.4, 9.2, 9.7], "bonds_at_the_saddle": "C–H 1.45 Å", "log10_prefactor": 14.0}, {"step": "CH3NC(CH3)NC* → CH2NC(CH3)NC* + H*", "times": "2", "rev-vdW-DF2": [-0.36, 0.4, 10.1, 10.6, 10.9], "r²SCAN+rVV10": [-0.37, 0.43, 9.8, 10.3, 10.7], "optB88-vdW": [-0.26, 0.5, 9.0, 9.7, 10.2], "RPBE": [-0.19, 0.55, 8.5, 9.3, 9.8], "bonds_at_the_saddle": "C–H 1.55 Å", "log10_prefactor": 14.1}, {"step": "CH2NC(CH3)NC* → CHNC(CH3)NC* + H*", "times": "2", "rev-vdW-DF2": [-0.36, 0.27, 11.5, 11.8, 12.0], "r²SCAN+rVV10": [-0.37, 0.27, 11.5, 11.8, 12.0], "optB88-vdW": [-0.26, 0.36, 10.5, 10.9, 11.3], "RPBE": [-0.25, 0.36, 10.5, 11.0, 11.3], "bonds_at_the_saddle": "C–H 1.59 Å", "log10_prefactor": 14.1}, {"step": "CHNC(CH3)NC* → CNC(CH3)NC* + H*", "times": "2", "rev-vdW-DF2": [-0.25, 0.38, 10.2, 10.7, 11.0], "r²SCAN+rVV10": [-0.33, 0.17, 12.4, 12.5, 12.6], "optB88-vdW": [-0.22, 0.47, 9.2, 9.8, 10.3], "RPBE": [-0.37, 0.57, 8.1, 8.9, 9.6], "bonds_at_the_saddle": "C–H 1.50 Å", "log10_prefactor": 14.0}, {"step": "CNC(CH3)NC* → CNC(CH2)NC* + H*", "times": "2", "rev-vdW-DF2": [0.04, 0.83, 4.1, 5.4, 6.3], "r²SCAN+rVV10": [-0.16, 0.68, 5.8, 6.7, 7.5], "optB88-vdW": [0.24, 1.04, 2.0, 3.6, 4.8], "RPBE": [0.69, 1.44, -2.3, 0.1, 1.8], "bonds_at_the_saddle": "C–H 1.53 Å", "log10_prefactor": 12.7}, {"step": "CNC(CH2)NC* → CH2CNC* + CN*", "times": "2", "rev-vdW-DF2": [0.17, 1.08, 2.7, 4.6, 6.0], "r²SCAN+rVV10": [0.11, 1.14, 2.1, 4.1, 5.6], "optB88-vdW": [0.14, 1.07, 2.8, 4.7, 6.1], "RPBE": [0.07, 1.06, 2.9, 4.8, 6.2], "bonds_at_the_saddle": "N–C 2.01 Å", "log10_prefactor": 14.1}, {"step": "CH2CNC* → CH2C* + CN*", "times": "2", "rev-vdW-DF2": [-0.73, 0.45, 9.0, 9.8, 10.4], "r²SCAN+rVV10": [-0.88, 0.46, 8.9, 9.7, 10.3], "optB88-vdW": [-0.78, 0.44, 9.1, 9.9, 10.4], "RPBE": [-0.82, 0.43, 9.2, 10.0, 10.5], "bonds_at_the_saddle": "N–C 1.83 Å", "log10_prefactor": 13.8}, {"step": "Ru(CO)* → Ru* + CO*", "values": "as above"}, {"step": "CH2C* → CHC* + H*", "times": "2", "rev-vdW-DF2": [-0.1, 0.81, 6.2, 7.5, 8.4], "r²SCAN+rVV10": [-0.18, 0.77, 6.6, 7.8, 8.7], "optB88-vdW": [0.03, 0.94, 4.8, 6.3, 7.4], "RPBE": [0.05, 0.93, 4.9, 6.4, 7.4], "bonds_at_the_saddle": "C–H 1.48 Å", "log10_prefactor": 14.6}, {"step": "CHC* → C2* + H*", "times": "2", "rev-vdW-DF2": [0.48, 1.31, 0.7, 2.9, 4.5], "r²SCAN+rVV10": [0.42, 1.31, 0.7, 2.9, 4.5], "optB88-vdW": [0.52, 1.35, 0.3, 2.6, 4.2], "RPBE": [0.55, 1.37, 0.0, 2.4, 4.0], "bonds_at_the_saddle": "C–H 1.60 Å", "log10_prefactor": 14.4}, {"step": "CN* + H* → HCN*", "times": "4", "rev-vdW-DF2": [0.1, 0.85, 4.3, 5.9, 7.0], "r²SCAN+rVV10": [0.2, 0.9, 3.7, 5.4, 6.6], "optB88-vdW": [0.11, 0.86, 4.2, 5.8, 6.9], "RPBE": [0.16, 0.84, 4.4, 6.0, 7.1], "bonds_at_the_saddle": "C–H 1.47 Å", "log10_prefactor": 13.4}, {"step": "HCN* → HCN(g)", "times": "4", "rev-vdW-DF2": [2.05, 2.05, -4.6, -0.9, 1.7], "r²SCAN+rVV10": [2.3, 2.3, -7.3, -3.1, -0.2], "optB88-vdW": [1.86, 1.86, -2.7, 0.7, 3.1], "RPBE": [1.21, 1.21, 4.3, 6.4, 8.0], "log10_prefactor": 17.1}, {"step": "CO* → CO(g)", "times": "2", "values": "as above"}, {"step": "2 H* → H2*, with no saddle by assumption", "times": "7", "note": "Many starts of H2* fell apart as they relaxed on the learned potential PET-MAD, so the simulation lets it split and rejoin with no saddle, beside any path that has one. DFT didn't test that.", "reaction_energy_eV": {"rev-vdW-DF2": 0.71, "r²SCAN+rVV10": 0.77, "optB88-vdW": 0.67, "RPBE": 0.66}}, {"step": "H2* → H2(g)", "times": "7", "rev-vdW-DF2": [0.52, 0.52, 9.1, 9.9, 10.5], "r²SCAN+rVV10": [0.69, 0.69, 7.3, 8.5, 9.3], "optB88-vdW": [0.44, 0.44, 9.9, 10.6, 11.1], "RPBE": [0.28, 0.28, 11.6, 12.0, 12.3], "log10_prefactor": 14.5}, {"step": "Ru* → Ru(s)", "values": "as above"}]}, "by_thermodynamics": {"about": "Each reactant's most favourable overall reaction by itself or with the film, whatever its rate, among the calculated solids and this network's gases, by rev-vdW-DF2's free energy at 300 °C.", "Ru(Me-amd)2(CO)2": {"reaction": "Ru(Me-amd)2(CO)2(g) → Ru(s) + 9/2 C(s) + CO2(g) + 2 N2(g) + 9/2 CH4(g)", "electronic energy, and free energy at 200, 300 and 400 °C with each gas at 1 bar, in eV": {"rev-vdW-DF2": [-3.36, -7.7, -8.5, -9.28], "r²SCAN+rVV10": [-3.4, -7.74, -8.54, -9.33], "optB88-vdW": [-3.38, -7.72, -8.52, -9.3], "RPBE": [-4.24, -8.58, -9.38, -10.17]}, "agreement": "The functionals agree on the sign at 300 °C, where they differ by up to 0.88 eV, or 10% of its mean size."}, "Al(CH3)3": {"reaction": "Ru(s) + Al(CH3)3(g) → RuAl(s) + 3/4 C(s) + 9/4 CH4(g)", "electronic energy, and free energy at 200, 300 and 400 °C with each gas at 1 bar, in eV": {"rev-vdW-DF2": [-2.53, -2.86, -2.93, -2.99], "r²SCAN+rVV10": [-2.71, -3.04, -3.11, -3.17], "optB88-vdW": [-2.4, -2.73, -2.8, -2.86], "RPBE": [-2.41, -2.74, -2.81, -2.88]}, "agreement": "The functionals agree on the sign at 300 °C, where they differ by up to 0.31 eV, or 11% of its mean size."}}, "decomposition_in_the_gas": {"method": "Single points in Gaussian bases in our DFT code, on PBE0-D3(BJ) structures, for the single steps that a search with the learned potential OrbMol-v2 found likeliest. Saddles have transition-state theory's rates, and bonds that break without one a ceiling, from rejoining at every collision. The rates are for 10 Pa of the vapour in 100 Pa of N2, and are forward ones alone, so less is lost where the products rejoin. Surfaces, chains and routes of several steps aren't counted, and can be far faster. Against 5 measured rates of silanes' and aluminium alkyls' eliminations at high pressure, the rates were off by a mean factor of 18.1 in ωB97M-V, 19.8 in PBE0-D3(BJ) and 86.0 in r²SCAN-D4. As free-energy barriers, in ωB97M-V, 8 differences between them of over 0.2 eV (0.68 on average) were 29% off, and 100% had the right sign. So ωB97M-V missed our pass mark (tenfold, with differences under 50% off and 85% right in sign). No transition metal's rate was checked, nor the slowing at low pressure. These rates aren't in the simulation.", "Ru(Me-amd)2(CO)2": {"fastest_at_400_°C": "Ru(Me-amd)2(CO)2 → Ru(Me-amd)2(CO) + CO", "log10 of a ceiling on the calculated channels' forward rate per second at 200, 300 and 400 °C": {"ωB97M-V": [0.5, 3.6, 5.7], "PBE0-D3(BJ)": [-1.7, 1.6, 4.0], "r²SCAN-D4": [-1.7, 2.1, 3.8], "ωB97M(2)": [-1.5, 2.0, 4.4], "CCSD(T)": [-0.5, 2.7, 5.0]}}, "Al(CH3)3": {"fastest_at_400_°C": "Al(CH3)3 → Al(CH3)2 + CH3", "log10 of a ceiling on the calculated channels' forward rate per second at 200, 300 and 400 °C": {"ωB97M-V": [-21.6, -14.8, -9.9], "PBE0-D3(BJ)": [-18.9, -12.6, -8.1], "r²SCAN-D4": [-17.6, -11.4, -7.1], "ωB97M(2)": [-21.1, -14.3, -9.6], "CCSD(T)": [-20.3, -13.7, -9.0]}}}}, "simulated_growth": {"about": "Simulated every 25 °C. Growth is the metal's atoms a nm² in the last cycle, and counts from 0.15. It's unlimited, as in chemical vapour deposition, if it's over 30 or if a dose of the precursor by itself still deposits over a quarter as much after 200 to 1,900 s of it, on the shared steps, which lack any traps or routes that this cycle's add. That deposit may then still be changing, by tenfold or more. What one reactant deposits otherwise is named at about that share, and etching is a net loss of the metal. Such rates assume an endless supply of gas. Self-limited growth needn't be saturated, since the cycle may clear the residues that stop a reactant by itself. A window is where growth is self-limited, the metal's share of the deposit is within 9 at.% of the film's, the precursor doesn't go on depositing with its residues, and no foreign solid is named. One is named only if it's favoured at the end of every dose (in unlimited growth, of the precursor's), among the elements and the incomplete set of compounds, nearly all binary, that were calculated. The face also has to hold over one atom a nm² of each of its foreign elements, even if only in whole ligands, so a solid may be favoured within a window too. Of several, the one that gains most for each of its atoms is named, though another may be more stable. All four functionals put every checked deposition from a halide, a carbonyl or RuO4 too far uphill, by about half of its enthalpy's mean size, so a lack of growth, or etching, may be false even where they agree.", "doubt": "As the precursor lands, a ligand already lets go of much of its hold on the metal, so its binding includes that, and its first barriers aren't those of the whole molecule. Whether a search finds such a form is partly chance, and can make similar precursors' binding differ by over 2 eV. The precursor's carbon has no sink in the model's main runs, so any that stays shuts the face, and limits the growth by assumption. A lack of deposition by the precursor alone, or a window's upper end, is therefore no sign that it's stable. In the other limit, if its carbon can also become graphite with no barrier, which may be too easy, the precursor alone first goes on depositing at 175 °C in rev-vdW-DF2. Only bare C atoms and chains become graphite, so any other fragments can jam the face, and delay that by over 100 K.", "rev-vdW-DF2": {"outcomes": {"50 to 275 °C": "no growth of Ru, with solid C favoured", "300 to 325 °C": "no growth of Ru, with solid C favoured; the co-reactant by itself, from the clean face, goes on depositing its own metal", "350 to 650 °C": "the cycles deposit an excess of the co-reactant's metal, with solid C favoured; the co-reactant by itself, from the clean face, goes on depositing its own metal"}, "°C": [100, 150, 200, 250, 300, 350, 400], "Ru in a cycle": [0, 0, 0, 0, 0, 0, 0], "Al in a cycle": [0, 0, 0, 0.021, 0.28, 2.5, 16], "Ru from the precursor alone, with no sink for its carbon": [0, 0.017, 0, 0, 0, 0, 0], "Ru from the precursor alone, if its residues can form solids, and its carbon graphite, with no barrier": [0, 0.079, 0.54, 6.2, 36, 13, 52], "atoms from Al(CH3)3 alone, in one dose after a long exposure of the clean face": [0, 0, 0, 0.017, 0.25, 2.4, 16], "C left in broken ligands by its first dose": [12, 14, 12, 13, 13, 12, 12], "at_325_°C_where_the_cycles_give_no_growth": {"left_on_each_nm2": {"Al*": 16, "Al(CH3)*": 8.7, "C2*": 3.8, "CHC*": 2.0}, "most_limiting_step": "C2H2* → C2H2(g), in the dose and purge of Al(CH3)3. Its barrier on the bare face is 3.22 eV. Made ten times faster both ways, it raises the growth a few cycles later from 1.9e-08 to 0.00044, the most of 32 tried that pile up no residue. Over the last 20 of 200 more cycles the mean growth is 0.00044 with that haste, and 1.9e-08 without."}}, "r²SCAN+rVV10": {"outcomes": {"50 to 300 °C": "no growth of Ru, with solid C favoured", "325 to 350 °C": "no growth of Ru, with solid C favoured; the co-reactant by itself, from the clean face, goes on depositing its own metal", "375 to 650 °C": "the cycles deposit an excess of the co-reactant's metal, with solid C favoured; the co-reactant by itself, from the clean face, goes on depositing its own metal"}, "°C": [100, 150, 200, 250, 300, 350, 400], "Ru in a cycle": [0, 0, 0, 0, 0, 0, 0], "Al in a cycle": [0, 0, 0, 0.0054, 0.085, 0.7, 5.6], "Ru from the precursor alone, with no sink for its carbon": [0, 0, 0.011, 0, 0, 0, 0], "Ru from the precursor alone, if its residues can form solids, and its carbon graphite, with no barrier": [0, 0, 0.25, 0.6, 3.6, 13, 56], "atoms from Al(CH3)3 alone, in one dose after a long exposure of the clean face": [0, 0, 0, 0, 0.071, 0.71, 5.5], "C left in broken ligands by its first dose": [12, 12, 15, 12, 13, 13, 12], "at_350_°C_where_the_cycles_give_no_growth": {"left_on_each_nm2": {"Al*": 16, "Al(CH3)*": 8.8, "C2*": 3.8, "CHC*": 1.9}, "most_limiting_step": "C2H2* → C2H2(g), in the dose and purge of Al(CH3)3. Its barrier on the bare face is 3.50 eV. Made ten times faster both ways, it raises the growth a few cycles later from 5.8e-08 to 0.0032, the most of 29 tried that pile up no residue. Over the last 20 of 200 more cycles the mean growth is 0.0032 with that haste, and 5.8e-08 without."}}, "optB88-vdW": {"outcomes": {"50 to 275 °C": "no growth of Ru, with solid C favoured", "300 to 325 °C": "no growth of Ru, with solid C favoured; the co-reactant by itself, from the clean face, goes on depositing its own metal", "350 to 650 °C": "the cycles deposit an excess of the co-reactant's metal, with solid C favoured; the co-reactant by itself, from the clean face, goes on depositing its own metal"}, "°C": [100, 150, 200, 250, 300, 350, 400], "Ru in a cycle": [0, 0, 0, 0, 0, 0, 0], "Al in a cycle": [0, 0, 0, 0.027, 0.32, 2.3, 13], "Ru from the precursor alone, with no sink for its carbon": [0, 0.0065, 0, 0, 0, 0, 0], "Ru from the precursor alone, if its residues can form solids, and its carbon graphite, with no barrier": [0, 0.017, 0.71, 3.5, 60, 620, 3600], "atoms from Al(CH3)3 alone, in one dose after a long exposure of the clean face": [0, 0, 0, 0.023, 0.29, 2.3, 13], "C left in broken ligands by its first dose": [12, 15, 9.5, 13, 12, 12, 12], "at_325_°C_where_the_cycles_give_no_growth": {"left_on_each_nm2": {"Al*": 16, "Al(CH3)*": 8.6, "C2*": 4.5, "CHC*": 1.4}, "most_limiting_step": "C2H2* → C2H2(g), in the dose and purge of Al(CH3)3. Its barrier on the bare face is 3.00 eV. Made ten times faster both ways, it raises the growth a few cycles later from 0.00012 to 0.019, the most of 28 tried that pile up no residue. Over the last 20 of 200 more cycles the mean growth is 0.019 with that haste, and 0.00012 without."}}, "RPBE": {"outcomes": {"50 to 350 °C": "no growth of Ru, with solid C favoured", "375 to 425 °C": "no growth of Ru, with solid C favoured; the co-reactant by itself, from the clean face, goes on depositing its own metal", "450 to 650 °C": "the cycles deposit an excess of the co-reactant's metal, with solid C favoured; the co-reactant by itself, from the clean face, goes on depositing its own metal"}, "°C": [100, 150, 200, 250, 300, 350, 400], "Ru in a cycle": [0, 0, 0, 0, 0, 0, 0], "Al in a cycle": [0, 0, 0, 0, 0.012, 0.088, 0.45], "Ru from the precursor alone, with no sink for its carbon": [0, 0, 0, 0, 0, 0, 0], "Ru from the precursor alone, if its residues can form solids, and its carbon graphite, with no barrier": [0, 0, 0, 0, 0, 0, 0], "atoms from Al(CH3)3 alone, in one dose after a long exposure of the clean face": [0, 0, 0, 0, 0.01, 0.077, 0.43], "C left in broken ligands by its first dose": [3.2, 3.2, 2.6, 2.3, 1.2, 0.72, 0.45], "at_400_°C_where_the_cycles_give_no_growth": {"left_on_each_nm2": {"Al*": 16, "Al(CH3)*": 6.9, "C2*": 2.9, "C*": 1.4}}}, "rev-vdW-DF2, if every adsorbate crowds every other": {"50 to 325 °C": "no growth of Ru, with solid C favoured", "350 to 650 °C": "no growth of Ru, with solid RuAl favoured"}}, "one_simulated_cycle": {"about": "Cycle 4 of rev-vdW-DF2's simulation at 400 °C, on each nm². Only the largest amounts are given.", "doses": [{"dose": "Ru(Me-amd)2(CO)2", "gases_given_off_less_taken_up": {"H2(g)": 0.29, "C2H2(g)": 0.081}, "left_after_its_purge": {"Al*": 16, "Al(CH3)*": 7.8, "C2*": 6.1, "CHC*": 0.2, "CH*": 0.15, "C*": 0.057}}, {"dose": "Al(CH3)3", "gases_given_off_less_taken_up": {"H2(g)": 48, "C2H2(g)": 24, "Al(CH3)3(g)": -16, "CH4(g)": 0.028}, "left_after_its_purge": {"Al*": 16, "Al(CH3)*": 8.0, "C2*": 5.9, "CHC*": 0.34, "CH*": 0.25, "C*": 0.057}}]}, "simulated_window_up_to_400_°C": {"rev-vdW-DF2": "none", "r²SCAN+rVV10": "none", "optB88-vdW": "none", "RPBE": "none", "agreement": "No functional has one.", "rev-vdW-DF2, if every adsorbate crowds every other": "none"}}